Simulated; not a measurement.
{"material": "amorphous Co₇₄P₂₁Ga₅", "nominal_atomic_percent": {"Co": 74.0, "Ga": 5.0, "P": 21.0}, "how_its_cells_were_made": "The learned potential PET-OMat-S 1.0 cooled 4 melts of about 100 atoms (starting temperature 1600 K) at 17 to 54 K/ps, with its pressure corrected to DFT's, to 45% of their starting temperature, and then to 300 K in a few ps. VASP, in r²SCAN at one k-point, with collinear spin from a ferromagnetic start, then relaxed each glass's atoms and volume at 0 K. So fast a quench leaves more disorder than a real glass has, and the composition may really crystallise or unmix.", "cell": "Number 2 of 4. One cell's values scatter about the glass's.", "atoms_in_the_cell": {"Co": 74, "Ga": 5, "P": 21}, "structure": {"method": "A learned potential's quench, relaxed in r²SCAN by VASP.", "cubic_cell_side_angstrom": 10.325, "positions_angstrom": {"Co": [[7.46, 9.07, 2.57], [9.66, 3.19, 3.85], [3.45, 4.33, 7.45], [1.89, 7.27, 4.39], [9.81, 7.45, 8.11], [3.76, 5.99, 9.51], [4.61, 3.02, 3.17], [0.06, 2.31, 1.71], [8.45, 6.69, 2.42], [2.86, 9.7, 1.03], [6.92, 2.62, 4.08], [1.27, 5.57, 6.12], [8.5, 9.41, 8.59], [4.4, 10.11, 3.11], [7.84, 0.32, 5.09], [2.29, 5.4, 2.85], [5.93, 6.81, 1.26], [9.96, 8.44, 3.81], [5.34, 1.08, 5.25], [5.9, 7.99, 9.07], [6.05, 3.22, 1.06], [7.74, 6.28, 8.83], [5.23, 3.77, 5.63], [9.09, 3.34, 7.77], [1.68, 7.43, 9.47], [2.9, 1.88, 8.75], [6.3, 9.97, 7.19], [9.78, 6.57, 0.06], [7.14, 2.43, 6.52], [10.09, 1.17, 8.61], [4.26, 7.28, 3.37], [3.67, 8.87, 5.28], [10.25, 5.86, 4.07], [0.23, 9.07, 10.25], [7.58, 7.8, 7.04], [8.41, 2.66, 0.3], [8.18, 7.5, 4.83], [4.78, 0.15, 9.43], [7.27, 1.38, 9.02], [2.46, 3.31, 1.17], [9.71, 1.76, 6.06], [2.76, 4.09, 4.97], [8.81, 0.24, 0.56], [0.4, 3.15, 9.83], [1.66, 8.29, 6.73], [5.48, 5.86, 7.68], [1.41, 2.01, 4.92], [1.51, 0.64, 6.89], [8.51, 1.17, 2.72], [0.58, 5.26, 8.52], [2.4, 9.83, 8.91], [9.71, 9.44, 6.2], [4.25, 5.02, 1.51], [1.72, 5.49, 0.5], [3.65, 6.34, 5.82], [9.04, 5.65, 6.61], [0.87, 7.3, 1.97], [1.45, 9.76, 4.68], [6.9, 3.86, 8.88], [6.36, 4.92, 2.87], [7.84, 7.96, 0.22], [1.27, 3.07, 7.29], [7.71, 5.05, 0.81], [3.76, 7.96, 7.82], [6.09, 8.92, 4.78], [6.47, 0.88, 1.28], [5.27, 9.02, 1.14], [3.4, 2.25, 6.3], [6.05, 6.19, 5.19], [0.56, 10.08, 2.25], [3.19, 7.22, 1.3], [4.44, 3.51, 9.76], [2.39, 1.31, 2.72], [3.84, 0.06, 7.13]], "Ga": [[5.24, 2.15, 7.89], [4.14, 1.5, 1.07], [1.36, 1.01, 0.26], [8.07, 4.95, 4.47], [10.12, 4.91, 1.86]], "P": [[9.37, 8.58, 1.67], [9.96, 0.57, 4.22], [10.18, 3.92, 5.84], [9.04, 4.57, 9.51], [10.21, 7.34, 5.77], [3.22, 0.75, 4.74], [5.42, 7.87, 6.56], [7.08, 4.63, 6.8], [2.35, 4.01, 9.33], [8.05, 3.34, 2.33], [6.5, 7.26, 3.32], [3.82, 8.38, 9.9], [2.43, 6.31, 7.72], [8.29, 0.73, 7.23], [1.51, 3.32, 3.2], [4.4, 5.13, 3.99], [6.44, 0.49, 3.43], [6.8, 9.81, 9.98], [2.5, 8.78, 2.92], [5.79, 5.37, 9.92], [0.42, 9.43, 8.14]]}}, "density": {"method": "The volume that VASP's r²SCAN gave after the learned potential's quench.", "known_error": "Against 31 measured amorphous metals it was 3% high on average, and its root-mean-square error in a change was 9%.", "g_per_cm3": 8.09}}